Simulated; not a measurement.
{"formula": "In(O2)F4", "space_group": "C2/m", "property": "magnetic ground state among collinear orders", "method": {"name": "r²SCAN+rVV10", "program": "dft", "known_error": "On insulators without a U in our tests, it told rightly whether a magnet has a net moment or is an antiferromagnet in 124 of 135, missed measured ordered moments by 0.4 μB on average, and gave an order to 9 of 22 that really have none. Its competing phases and elements may have used one too. Put on one zero, their energies agreed within 0.13 meV per atom in nine of ten, but about one magnetic run in fifty ended in another state."}, "notes": ["The moments are spins alone, and a site's is that within a sphere whose radius is about 0.4 of its atom's shortest bond."], "caution": "Some of these results are doubtful; see the notes after them.", "values": {"magnetic_order": "antiferromagnetic", "kind_of_order_is_decided_in_this_method": true, "net_moment_μB_per_formula_unit": 0.0, "site_moments_μB": {"O": [0.29, -0.29]}, "list_of_orders": [{"order": "the ground state's order (spins opposed in all of the O–O pairs at 2.97 Å, none at 5.19 Å and none at 6.31 Å)", "energy_meV_per_magnetic_atom": -3.4}, {"order": "spins opposed in all of the O–O pairs at 2.97 Å, none at 5.19 Å and all at 6.31 Å", "energy_meV_per_magnetic_atom": -3.1}, {"order": "spins opposed in half of the O–O pairs at 2.97 Å, all at 5.19 Å and none at 6.31 Å", "energy_meV_per_magnetic_atom": -1.6}, {"order": "spins opposed in half of the O–O pairs at 2.97 Å, none at 5.19 Å and all at 6.31 Å", "energy_meV_per_magnetic_atom": -1.2}, {"order": "parallel spins", "energy_meV_per_magnetic_atom": 0}]}, "structure": {"cell": {"a": 5.19, "b": 5.147, "c": 6.325, "beta": 96.58}, "sites": [["In", "2a", 0, 0, 0], ["O", "4h", 0, 0.3892, 0.5], ["F", "8j", 0.2184, 0.252, 0.8072]], "relaxed_in": "r²SCAN+rVV10", "starting_structure": "a calculated one from the Alexandria database"}, "ground_state": {"method": "r²SCAN+rVV10", "program": "dft", "energy_above_hull_meV_per_atom": 38}, "notes_on_the_results": {"notes": ["By their coarse meshes of k-points, the list's energies can be several meV off.", "The crystal's relaxation began in space group P-1 with 7 atoms in the primitive cell, and ended within 0.03 Å of the higher symmetry of space group C2/m.", "Spins are parallel out to 1.14 Å, and opposed in all of the O–O pairs at 2.96 Å and in all at 3.65 Å. The spins form alternating (100) layers, 2.6 Å apart.", "This is the lowest state found from 12 collinear starts. The list's distances and energies, per O, are from rougher runs with fewer k-points, on the structure relaxed from parallel spins. With the two compared states relaxed and with the full k-points, this state lies 3.4 meV per O below parallel spins. The list leaves out further states, from −1.1 up.", "Where a spin is spread over several atoms, as here, the gap in r²SCAN+rVV10 was typically about half of HSE06's in our tests."]}}